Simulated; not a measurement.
{"formula": "LiBaP", "space_group": "P-6m2", "property": "spin–orbit splittings at the band edges", "method": {"name": "r²SCAN with spin–orbit coupling", "program": "dft", "known_error": "In our tests on 11 semiconductors with no atom heavier than tellurium, r²SCAN's split-off energies were typically 5% under the measured ones (in Carrier and Wei, arXiv:cond-mat/0403409), while its gaps are usually too narrow, and its spin splittings have had only one test against measurement (Sakano et al., arXiv:1205.3005)."}, "notes": ["The bands, and so the gap, were made self-consistent with spin–orbit coupling, with no atom moved.", "The remaining notes are on the crystal's structure and ground state.", "A real form can lie above another if it is made at high pressure or temperature. DFT can also misrank two forms, as r²SCAN puts rutile above anatase, and hcp Co above bcc."], "caution": "The crystal's structure or ground state is in some doubt; see the notes after the results.", "values": {"r²SCAN_gap_without_the_coupling_eV": 1.06, "r²SCAN_gap_with_the_coupling_eV": 1.06, "valence_top_at": "Γ", "conduction_bottom_at": "Γ", "valence_spin_splitting_meV": 0, "valence_spin_splitting_coefficient_α_eV_Å": "under 0.05", "conduction_spin_splitting_meV": 0, "conduction_spin_splitting_coefficient_α_eV_Å": "under 0.05"}, "structure": {"cell": {"a": 4.399, "c": 4.492}, "sites": [["Li", "1a", 0, 0, 0], ["Ba", "1d", "1/3", "2/3", 0.5], ["P", "1e", "2/3", "1/3", 0]], "relaxed_in": "r²SCAN+rVV10", "starting_structure": "a calculated one from the Materials Project"}, "ground_state": {"method": "r²SCAN+rVV10", "program": "dft", "energy_above_hull_meV_per_atom": 38, "magnetic_order": "none"}, "notes_on_the_results": {"notes": ["Without the coupling, neither edge is a threefold level that lies clear of the other bands, so no split-off energy is given.", "Spins at the valence edge: the band's two branches lie within 1 meV of each other. Near Γ they have no splitting that is linear in k, or one with a coefficient under 0.05 eV Å.", "Spins at the conduction edge: the band's two branches lie within 1 meV of each other. Near Γ they have no splitting that is linear in k, or one with a coefficient under 0.05 eV Å.", "The remaining notes are on the crystal's structure and ground state.", "The crystal lies 38 meV per atom above another structure of this formula, one from the Materials Project in space group P6_3/mmc.", "At its size, the gap in r²SCAN+rVV10 is typically 20 to 40% too narrow, by our tests, and can be under half the real one."]}, "run_times": {"this_property": ["r²SCAN single point, 2 runs (3 atoms): 4 s (135 k-points) and 7 s (9×9×9 k-mesh) on 4 vCPUs (AMD EPYC).", "r²SCAN single point with band energies, 2 runs (3 atoms, 135 k-points): 4 s (bands at 3 k-points) and 8 s (bands at 88 k-points) on 4 vCPUs (AMD EPYC).", "r²SCAN+SOC single point with band energies (3 atoms, 135 k-points, with a search for the band edges over many further k-points): 12 s on 4 vCPUs (AMD EPYC).", "Together these used 2.3 vCPU-minutes."]}}